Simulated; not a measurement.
{"formula": "NaLi2CuH4", "space_group": "I-42m", "property": "band gap", "method": {"name": "HSE06, without phonons or spin–orbit coupling, but for the values that name the coupling", "program": "dft", "known_error": "In our tests on 80 compounds of Cu or Ag, HSE06 missed the measured gap by 0.35 eV on average, and was usually too narrow."}, "notes": ["HSE06's band edges were sought on its k-mesh, at points where the ground state's bands lie at or near their edges, and where its own levels pointed to a narrower gap. So a place that symmetry doesn't fix is usually taken from those bands, and is only rough.", "Coordinates of k are in the reciprocal axes of the conventional cell."], "structure": {"cell": {"a": 4.785, "c": 6.928}, "sites": [["Na", "2a", 0, 0, 0], ["Li", "4d", 0, 0.5, 0.25], ["Cu", "2b", 0, 0, 0.5], ["H", "8i", 0.1953, 0.1953, 0.3656]], "relaxed_in": "r²SCAN", "starting_structure": "a calculated one from the Alexandria database"}, "values": {"band_gap_eV": 3.2, "gap_type": "indirect", "valence_top_at": "Γ", "conduction_bottom_at": "zone-boundary point k = (0.5, 0.5, 0)", "least_direct_gap_eV": 4.36, "least_direct_gap_at": "near k = (0.25, 0, 0)", "band_gap_with_spin_orbit_eV": 3.2}, "ground_state": {"method": "r²SCAN", "program": "dft", "energy_above_hull_meV_per_atom": 27, "band_gap_eV": 2.53, "magnetic_order": "none"}, "notes_on_the_results": {"notes": ["Spin–orbit coupling doesn't change the gap in r²SCAN on this structure, and so is taken not to change HSE06's."]}, "run_times": {"this_property": ["HSE06 single point with band energies (8 atoms, 5×5×5 k-mesh, bands at 2 k-points): 10 s on 16 vCPUs (Intel Xeon).", "r²SCAN+SOC single point with band energies (8 atoms, 5×5×5 k-mesh, with a search for the band edges over many further k-points): 7 s on 16 vCPUs (Intel Xeon).", "Together these used 4.5 vCPU-minutes.", "Of these, the runs added for a study of the band edges with spin–orbit coupling (methods run: r²SCAN+SOC) used 1.9 vCPU-minutes.", "A calculation may also rest on runs that weren't added for it."]}}